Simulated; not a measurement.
{"formula": "MgRh6Ga5", "space_group": "Immm", "property": "electric field gradients and quadrupole couplings", "method": {"name": "r²SCAN", "program": "dft", "known_error": "In our tests on 74 crystals, 83 quadrupole couplings of various elements lay typically 10% from the measured ones, and within 25% four times in five, though small ones can be far off."}, "notes": ["The gradients are for atoms at rest. Vzz is the tensor's principal value of largest size. A coupling is the size of eQVzz/h, for the isotope's tabulated quadrupole moment Q (Stone, IAEA, INDC(NDS)-0833, 2021). A site's number counts its element's sites in the structure's order."], "caution": "Some of these results are doubtful; see the notes after them.", "structure": {"cell": {"a": 4.253, "b": 6.026, "c": 12.75}, "sites": [["Mg", "2a", 0, 0, 0], ["Rh", "4h", 0, 0.2398, 0.5], ["Rh", "8l", 0, 0.255, 0.1703], ["Ga", "2d", 0.5, 0, 0.5], ["Ga", "4i", 0, 0, 0.3318], ["Ga", "4j", 0.5, 0, 0.1605]], "relaxed_in": "r²SCAN", "starting_structure": "a calculated one from the Alexandria database"}, "values": {"sites": {"Mg": {"Vzz_1e21_V_per_m2": 0.09, "asymmetry": 0.94, "isotope": "25Mg", "quadrupole_coupling_size_MHz": 0.437, "highest_NQR_line_MHz": 0.117}, "Rh1": {"Vzz_1e21_V_per_m2": null}, "Rh2": {"Vzz_1e21_V_per_m2": null}, "Ga1": {"Vzz_1e21_V_per_m2": -2.8, "asymmetry": 0.8, "Vzz_axis": "along b", "isotope": "69Ga", "quadrupole_coupling_size_MHz": 11.6, "highest_NQR_line_MHz": 6.38}, "Ga2": {"Vzz_1e21_V_per_m2": -0.26, "asymmetry": 0.41, "Vzz_axis": "along c", "isotope": "69Ga", "quadrupole_coupling_size_MHz": 1.09, "highest_NQR_line_MHz": 0.558}, "Ga3": {"Vzz_1e21_V_per_m2": 1.46, "asymmetry": 0.5, "Vzz_axis": "along b", "isotope": "69Ga", "quadrupole_coupling_size_MHz": 6.04, "highest_NQR_line_MHz": 3.14}}}, "ground_state": {"method": "r²SCAN", "program": "dft", "energy_above_hull_meV_per_atom": 0, "magnetic_order": "none"}, "notes_on_the_results": {"notes": ["In 10²¹ V/m², Vzz comes out as +0.92 (asymmetry 0.31) at Rh1 and +0.59 (asymmetry 0.62) at Rh2. That isn't given as a value, since it changes much with the k-points.", "At Ga2, a coarser mesh of k-points changes the gradient by 8%.", "By Löwdin's projections, Ga1's p orbital along the axis of Vzz holds 0.87 electrons, and the two across it 0.71 each on average; Ga2's p orbital along the axis of Vzz holds 0.74 electrons, and the two across it 0.73 each on average; Ga3's p orbital along the axis of Vzz holds 0.71 electrons, and the two across it 0.79 each on average. These counts move charge from anions to cations, so they compare only between sites with like neighbours, and to about 0.03 electron. In our tests an imbalance of under 0.2 electron followed the gradient poorly.", "At Mg, a coarser mesh of k-points may change the gradient by up to a quarter, or by 0.04 × 10²¹ V/m² where it is small.", "Where the asymmetry is near 1, Vzz's sign and axis say little."]}, "run_times": {"this_property": ["r²SCAN single point with electric field gradients (12 atoms, 1,125 k-points): 17 s on 16 vCPUs (AMD EPYC).", "r²SCAN single point with electric field gradients (12 atoms, 540 k-points): 26 s on 4 vCPUs (AMD EPYC).", "r²SCAN single point (12 atoms, 540 k-points): 42 s on 4 vCPUs (AMD EPYC).", "Together these used 9.1 vCPU-minutes."]}}